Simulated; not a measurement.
{"formula": "Ba2Mg3GaGe4", "space_group": "P-4m2", "property": "orbital make-up of the electronic states", "method": {"name": "r²SCAN, with Löwdin's projections of the states", "program": "our DFT code", "known_error": "In our tests on 61 crystals, our DFT code and VASP agreed within 0.05 eV on a centre and 1 point on a share nine times in ten, but another choice of orbitals often changes a share by 10 to 60% of itself, and typically moves a centre by 0.1 eV, or by 0.3 for an early metal's d and 0.7 for a metal's p."}, "notes": ["Our DFT code projects the states on free atoms' orbitals, made orthogonal by Löwdin's method, and our own script averages over energy, so counts and shares are approximate.", "A shell's centre is the mean energy of the middle 80% of its filled states, over all its element's atoms, and its marks are the means around their 10% and 90% points. Its count includes its share of the bonds, so a formally empty shell has one too.", "Energies are from the Fermi level, and states are counted down to −17 eV. A shell may have gaps between its marks, so its centre is a mean and needn't be a level. Weight in a distant band can pull a mark far out, and the centre too.", "Densities of states are of both spins, and are converged to about 5%, except beside narrow peaks and in dips. Those at the Fermi level are averaged over about 0.1 eV, so beside a steep edge they take in its tail.", "The rest of the states lies in shells that aren't named, such as most elements' outer s, or in no orbital, as between the atoms. Most metals' empty p shells aren't projected on, so their neighbours' counts and shares take in part of that weight.", "The empty d shell of Ba is projected on for the shares, and not for the counts.", "The d shell of Ba is wide enough to take in part of the neighbours' states, so its weight at the Fermi level can be too high.", "These states are calculated without spin–orbit coupling, which would split Ba 5p."], "values": {"filled_shells": {"Ba 5p": {"electrons_per_atom": 6.0, "centre_eV": -13.85, "lower_mark_eV": -14.0, "upper_mark_eV": -13.3}, "Ga 4s": {"electrons_per_atom": 1.3, "centre_eV": -6.56, "lower_mark_eV": -9.7, "upper_mark_eV": -2.8}, "Ga 4p": {"electrons_per_atom": 2.2, "centre_eV": -3.96, "lower_mark_eV": -9.1, "upper_mark_eV": -1.4}, "Ge 4s": {"electrons_per_atom": 1.7, "centre_eV": -8.25, "lower_mark_eV": -9.7, "upper_mark_eV": -4.2}, "Ge 4p": {"electrons_per_atom": 3.8, "centre_eV": -2.2, "lower_mark_eV": -5.2, "upper_mark_eV": -0.7}}, "states_at_the_fermi_level_per_eV_per_atom": 0.2, "mean_states_per_eV_per_atom_in_ranges_from_the_fermi_level": {"−1.5 to 0 eV": 0.42, "−0.3 to 0 eV": 0.25, "0 to 0.3 eV": 0.15, "0 to 1.5 eV": 0.28}, "shares_at_the_fermi_level_percent": {"Ge 4p": 51, "Ba 5d": 12, "Ga 4s": 9, "Ga 4p": 8, "Ge 4s": 7, "the rest": 12}, "states_at_the_fermi_level_per_eV_per_atom_of_its_element": {"Ba 5d": 0.12, "Ga 4s": 0.19, "Ga 4p": 0.17, "Ge 4s": 0.035, "Ge 4p": 0.26}}, "structure": {"cell": {"a": 4.68, "c": 11.056}, "sites": [["Ba", "2g", 0, 0.5, 0.2534], ["Mg", "1a", 0, 0, 0], ["Mg", "2g", 0, 0.5, 0.6239], ["Ga", "1b", 0.5, 0.5, 0], ["Ge", "1c", 0.5, 0.5, 0.5], ["Ge", "1d", 0, 0, 0.5], ["Ge", "2g", 0, 0.5, 0.8699]], "relaxed_in": "r²SCAN", "starting_structure": "a calculated one from the Alexandria database"}, "ground_state": {"method": "r²SCAN", "program": "our DFT code", "energy_above_hull_meV_per_atom": 57, "magnetic_order": "none"}, "notes_on_the_results": {"notes": ["Within 1.5 eV of the Fermi level the density of states, per eV and atom and averaged over about 0.1 eV, is highest (0.77) at the lower end of that range. Within 1.5 eV of the Fermi level it is lowest (0.14) at +0.15 eV."]}, "run_times": {"this_property": ["Our DFT code, r²SCAN single point with density of states, 2 runs (10 atoms, 256 k-points, 1,176-point k-mesh for the density of states): 34 s each on 16 vCPUs (AMD EPYC).", "Of these, the runs added for the analysis of the shells (methods run: r²SCAN) used 9.1 vCPU-minutes.", "Of these, the runs added for the analysis of the Fermi level (methods run: r²SCAN) used 9.1 vCPU-minutes.", "A calculation may also rest on runs that weren't added for it."]}}